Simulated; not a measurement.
{"material": "amorphous SiO₂/largely crystalline HfO₂ with an oxide layer of 50% Cs and 50% Gd", "family": "dipole layers between amorphous silica and largely crystalline hafnia", "design": {"dopant": "Gd", "codopant": "Cs", "share": 50}, "added_cations_1e14_per_cm2": {"Cs": 3.63, "Gd": 3.63}, "method": "Learned potentials made this structure. NEP89 quenched the two films, and PET-MAD relaxed them, and then, with every mass set to 25 u, melted the middle of the stack at 5000 K, held it at 3200 K for 4.5 ps, cooled it to 1400 K in 9 ps and then to 100 K, and relaxed it. r²SCAN in VASP at 420 eV (PAW, Γ point, dipole correction) then relaxed it for up to 12 steps, towards 0.12 eV/Å. Atoms tagged 0 stayed where the potentials put them, and those tagged 2 moved as one body. A threshold shift is the vacuum step of a blank, which is the same stack with a layer of HfO₂, less this stack's. The learned potential is poor for open 4f shells, so it melted Y in place of Gd, and only the DFT relaxation tells the two apart. There Gd is trivalent, with its 4f electrons held in the core, so their levels are left out of the gap. Our DFT code has no PAW file of Eu, Gd or Yb with 4f in the core, so VASP calculated these cells. The undoped ones are our DFT code's.", "check_against_measurements": "This method missed its check: for six elements, differences between mean shifts were 0.32 V off, where 0.25 was allowed and predicting no change gives 0.44. That supports a large change's direction, and not its size. The other quantities are unchecked. No measured shift was compared for Cs. Measured with Gd alone, in other stacks: about −0.35 V from a cap of unknown dose, though +0.11 V without the gate's silicon overlayer (Caraveo-Frescas et al., Applied Physics Letters, 2012).", "limits": "There is no silicon channel, gate metal or fixed charge, and the layer was put at the interface by hand. The potentials have no explicit long-range electrostatics. PET-MAD's energies favour large dipoles more than r²SCAN's do, so it probably exaggerates differences between layers. The slab's free faces can set its gap. The melt's height is fixed by an assumed volume for each oxide, which the added thickness mostly repeats.", "note": "This is one small glass. Its step scatters from glass to glass by 0.6 to 1.2 V, depending on the layer, so only the mean of many is a prediction. A state's shares are of its weight inside VASP's PAW spheres, and another division would give other shares.", "zero_of_the_shifts": "The blank only adds HfO₂ to HfO₂, which should shift nothing, yet its vacuum step lies 0.26 ± 0.05 V from that of the stack with no layer, for an unknown cause. So the zero of these shifts is unsure by about that much, and those from the blank were mostly more negative than the measured ones.", "threshold_shift_of_all_cells_V": {"mean": -1.103, "standard_error": 0.09, "cells": 126, "mean_from_the_stack_with_no_layer": -0.842}, "r2SCAN": {"vacuum_step_hafnia_less_silica_eV": 0.976, "slab_gap_eV": 3.078, "highest_filled_state_shares": {"O": 0.89, "Si": 0.0, "Hf": 0.03, "Cs": 0.0, "Gd": 0.08}, "lowest_empty_state_shares": {"O": 0.42, "Si": 0.2, "Hf": 0.0, "Cs": 0.0, "Gd": 0.38}, "threshold_shift_V": -2.872, "largest_force_left_eV_per_angstrom": 0.133, "dopants": {"Cs": {"effective_coordination_number": 6.75, "oxygen_bond_angstrom": 3.131, "share_of_its_oxygens_on_Si": 0.77, "share_of_its_oxygens_on_Hf": 0.32}, "Gd": {"effective_coordination_number": 4.81, "oxygen_bond_angstrom": 2.26, "share_of_its_oxygens_on_Si": 0.44, "share_of_its_oxygens_on_Hf": 0.61}}, "Si_O_Si_bridges": 42, "oxygens_on_one_Si": 12, "O_O_bonds": 0}, "structure_from_the_learned_potentials": {"cell_angstrom": [10.5, 10.5, 30.0], "elements": "O O O O Si Si O Si Si Si Si O O Si O O O O Si O O O Si O O O Si Si O Si Si Si Si O O O O Si O O O Si O Si O O O O Si O O O O O O Si Si O Si O O O O O Si O O O O Si O O Hf O O O O O O O O O O O O O O Hf O Hf O Hf O O Hf O O O O O Hf Hf O Hf O O O O O Hf O Hf Hf Hf O Hf O Hf O Hf O O O O O O Hf Hf Hf O Hf O O O Hf Hf Hf O O O O Hf Hf O Cs O Gd Gd O O O O O O Gd O Cs Cs Gd Cs", "tags": "1110011010111111010010010010010001010111011110111000001101001110101001011121111211222112221122121211212122222221122212121212111222121121211211121111111111111111", "positions_angstrom": [[2.105, 6.444, 12.586], [7.468, 10.177, 13.558], [6.368, 4.336, 11.338], [1.158, 9.436, 7.321], [10.282, 9.322, 8.128], [8.951, 9.679, 14.08], [4.352, 2.674, 11.291], [3.871, 9.848, 6.636], [4.879, 4.135, 10.855], [7.702, 5.45, 6.587], [4.072, 0.107, 9.479], [3.48, 7.618, 10.504], [1.512, 4.299, 11.201], [2.654, 2.421, 14.401], [9.421, 0.042, 15.373], [3.891, 2.354, 15.431], [6.388, 6.367, 6.388], [3.006, 1.385, 13.166], [8.786, 3.986, 8.98], [4.925, 8.612, 6.466], [10.254, 4.64, 9.123], [4.45, 1.598, 8.957], [5.206, 7.167, 7.149], [8.739, 5.929, 17.478], [5.641, 7.363, 8.714], [8.546, 9.056, 5.548], [2.052, 7.379, 11.231], [4.771, 2.083, 7.444], [7.656, 3.997, 5.853], [1.096, 5.09, 9.83], [1.164, 9.407, 5.71], [3.706, 4.853, 8.044], [9.131, 0.048, 5.951], [4.741, 4.63, 9.303], [3.899, 6.18, 7.108], [8.454, 3.422, 10.409], [9.299, 10.493, 7.58], [2.528, 4.856, 12.37], [8.264, 4.227, 13.098], [9.269, 7.75, 11.424], [9.624, 7.906, 7.667], [10.256, 9.009, 11.431], [1.057, 6.67, 10.18], [7.68, 3.502, 11.854], [5.234, 9.554, 9.893], [0.422, 7.996, 5.301], [3.185, 0.382, 10.785], [6.135, 7.502, 11.175], [5.011, 7.953, 10.164], [3.931, 3.467, 7.212], [6.352, 2.299, 7.312], [4.395, 0.877, 6.401], [0.125, 0.099, 5.244], [2.744, 9.601, 5.451], [7.319, 1.954, 12.191], [3.992, 1.235, 11.936], [9.46, 7.758, 6.031], [9.923, 9.943, 12.722], [7.792, 2.586, 6.658], [8.871, 6.288, 5.811], [2.526, 3.947, 13.677], [1.223, 1.969, 14.908], [7.612, 10.149, 10.911], [8.246, 1.367, 5.668], [6.961, 0.382, 12.17], [8.867, 2.793, 7.869], [3.999, 5.126, 11.775], [2.251, 5.004, 8.743], [7.91, 5.144, 8.193], [9.503, 4.482, 17.82], [3.472, 9.816, 8.223], [10.198, 9.437, 9.753], [3.982, 1.374, 17.259], [0.866, 7.51, 19.597], [1.421, 9.556, 24.753], [5.188, 10.443, 18.722], [2.118, 2.32, 17.412], [8.584, 8.021, 19.048], [3.038, 4.563, 19.033], [6.664, 6.058, 24.756], [3.027, 9.506, 21.087], [5.381, 2.367, 20.614], [1.736, 7.806, 22.936], [9.479, 9.561, 24.704], [9.476, 6.065, 24.711], [0.535, 4.649, 18.425], [3.533, 6.688, 16.788], [5.516, 0.808, 24.325], [4.266, 4.316, 22.743], [8.108, 6.062, 23.234], [5.63, 9.526, 20.941], [4.35, 7.918, 20.652], [4.266, 0.808, 22.738], [6.992, 4.31, 22.94], [7.53, 6.079, 19.266], [6.991, 0.81, 22.94], [2.864, 2.701, 20.993], [4.222, 6.068, 24.701], [8.421, 6.308, 20.989], [5.662, 2.404, 17.818], [5.52, 4.31, 24.328], [4.361, 0.611, 20.563], [6.99, 7.81, 22.943], [4.268, 4.263, 20.592], [1.739, 0.808, 22.936], [9.518, 0.81, 22.75], [9.478, 2.56, 24.705], [6.665, 9.56, 24.756], [1.737, 4.312, 22.93], [2.854, 9.558, 23.22], [4.223, 9.561, 24.693], [9.333, 0.897, 20.595], [1.643, 9.525, 19.248], [0.274, 0.808, 24.331], [9.517, 4.312, 22.751], [5.516, 7.809, 24.329], [3.832, 10.127, 16.414], [0.274, 4.309, 24.332], [0.729, 7.098, 16.811], [0.271, 7.807, 24.334], [0.28, 9.819, 20.658], [1.42, 6.055, 24.754], [8.304, 9.556, 21.058], [1.421, 2.562, 24.747], [6.052, 4.709, 19.728], [2.843, 0.798, 19.158], [1.729, 2.95, 19.205], [2.857, 6.06, 23.223], [8.106, 9.56, 23.232], [4.223, 2.561, 24.692], [6.918, 2.7, 19.356], [6.665, 2.56, 24.752], [6.972, 8.847, 17.29], [3.532, 6.108, 21.11], [8.108, 2.56, 23.231], [9.75, 7.978, 20.685], [2.855, 2.561, 23.218], [3.203, 8.123, 18.911], [0.065, 1.884, 19.371], [9.519, 7.807, 22.75], [7.915, 0.809, 19.064], [2.036, 6.393, 18.047], [6.971, 9.476, 19.251], [4.266, 7.808, 22.74], [10.342, 5.324, 14.49], [1.362, 8.76, 11.638], [0.125, 1.425, 16.645], [9.368, 8.293, 16.867], [8.977, 8.163, 14.636], [5.318, 0.388, 12.308], [0.456, 9.884, 17.705], [5.906, 7.443, 19.364], [8.14, 2.404, 21.118], [8.4, 4.098, 18.991], [7.807, 8.281, 10.039], [9.485, 3.329, 16.71], [6.486, 6.493, 13.837], [7.044, 2.325, 15.211], [4.76, 8.414, 17.27], [1.961, 9.071, 14.585]]}, "structure_after_r2SCAN": {"cell_angstrom": [10.5, 10.5, 30.0], "elements": "O O O O Si Si O Si Si Si Si O O Si O O O O Si O O O Si O O O Si Si O Si Si Si Si O O O O Si O O O Si O Si O O O O Si O O O O O O Si Si O Si O O O O O Si O O O O Si O O Hf O O O O O O O O O O O O O O Hf O Hf O Hf O O Hf O O O O O Hf Hf O Hf O O O O O Hf O Hf Hf Hf O Hf O Hf O Hf O O O O O O Hf Hf Hf O Hf O O O Hf Hf Hf O O O O Hf Hf O Cs O Gd Gd O O O O O O Gd O Cs Cs Gd Cs", "tags": "1110011010111111010010010010010001010111011110111000001101001110101001011121111211222112221122121211212122222221122212121212111222121121211211121111111111111111", "positions_angstrom": [[2.101, 6.638, 12.533], [7.494, 10.421, 13.578], [6.377, 4.523, 11.412], [1.158, 9.436, 7.321], [10.282, 9.322, 8.128], [9.015, 10.088, 14.114], [4.374, 2.81, 11.215], [3.871, 9.848, 6.636], [4.918, 4.279, 10.851], [7.702, 5.45, 6.587], [4.072, 0.123, 9.496], [3.45, 7.764, 10.44], [1.485, 4.45, 11.21], [2.672, 2.735, 14.416], [9.413, 0.58, 15.327], [3.88, 2.84, 15.46], [6.388, 6.367, 6.388], [3.071, 1.668, 13.201], [8.786, 3.986, 8.98], [4.925, 8.612, 6.466], [10.24, 4.664, 9.158], [4.45, 1.598, 8.957], [5.206, 7.167, 7.149], [8.572, 6.74, 17.588], [5.641, 7.363, 8.714], [8.546, 9.056, 5.548], [2.018, 7.538, 11.173], [4.771, 2.083, 7.444], [7.656, 3.997, 5.853], [1.083, 5.186, 9.816], [1.164, 9.407, 5.71], [3.706, 4.853, 8.044], [9.131, 0.048, 5.951], [4.788, 4.684, 9.268], [3.899, 6.18, 7.108], [8.347, 3.417, 10.372], [9.299, 10.493, 7.58], [2.517, 5.056, 12.331], [8.53, 4.572, 12.93], [9.216, 8.03, 11.52], [9.624, 7.906, 7.667], [10.261, 9.242, 11.47], [1.046, 6.788, 10.111], [7.746, 3.736, 11.876], [5.282, 9.597, 9.855], [0.422, 7.996, 5.301], [3.238, 0.456, 10.834], [6.111, 7.606, 11.198], [5.005, 7.986, 10.139], [3.931, 3.467, 7.212], [6.352, 2.299, 7.312], [4.395, 0.877, 6.401], [0.125, 0.099, 5.244], [2.744, 9.601, 5.451], [7.325, 2.253, 12.403], [4.006, 1.416, 11.947], [9.46, 7.758, 6.031], [9.969, 10.25, 12.709], [7.792, 2.586, 6.658], [8.871, 6.288, 5.811], [2.516, 4.224, 13.668], [1.241, 2.285, 14.917], [7.6, 10.511, 10.928], [8.246, 1.367, 5.668], [6.98, 0.687, 12.241], [8.867, 2.793, 7.869], [3.971, 5.282, 11.68], [2.251, 5.004, 8.743], [7.91, 5.144, 8.193], [9.298, 5.265, 17.936], [3.472, 9.816, 8.223], [10.201, 9.534, 9.743], [3.786, 2.131, 17.405], [0.598, 8.393, 19.701], [1.137, 10.471, 24.83], [4.93, 11.309, 18.819], [1.949, 3.154, 17.453], [8.328, 8.866, 19.146], [2.825, 5.374, 19.122], [6.379, 6.973, 24.832], [2.78, 10.392, 21.175], [5.106, 3.254, 20.698], [1.451, 8.72, 23.013], [9.194, 10.476, 24.78], [9.191, 6.98, 24.787], [0.314, 5.441, 18.572], [3.389, 7.396, 17.01], [5.232, 1.723, 24.401], [3.981, 5.23, 22.82], [7.823, 6.976, 23.311], [5.384, 10.437, 21.031], [4.128, 8.808, 20.756], [3.981, 1.723, 22.815], [6.707, 5.225, 23.017], [7.299, 6.928, 19.369], [6.706, 1.724, 23.016], [2.601, 3.603, 21.094], [3.937, 6.983, 24.778], [8.153, 7.188, 21.085], [5.444, 3.24, 17.911], [5.235, 5.224, 24.404], [4.116, 1.498, 20.685], [6.705, 8.725, 23.019], [4.022, 5.144, 20.702], [1.454, 1.723, 23.013], [9.234, 1.724, 22.826], [9.193, 3.474, 24.782], [6.38, 10.475, 24.833], [1.452, 5.227, 23.007], [2.569, 10.472, 23.297], [3.938, 10.476, 24.77], [9.076, 1.783, 20.691], [1.424, 10.367, 19.402], [-0.011, 1.722, 24.408], [9.233, 5.227, 22.828], [5.231, 8.724, 24.405], [3.489, 10.879, 16.598], [-0.011, 5.223, 24.408], [0.64, 7.803, 16.93], [-0.013, 8.722, 24.411], [0.01, 10.691, 20.744], [1.136, 6.969, 24.831], [8.045, 10.446, 21.135], [1.136, 3.476, 24.824], [5.816, 5.585, 19.848], [2.597, 1.684, 19.281], [1.52, 3.756, 19.279], [2.572, 6.974, 23.299], [7.821, 10.475, 23.309], [3.939, 3.475, 24.769], [6.654, 3.578, 19.467], [6.38, 3.474, 24.828], [6.757, 9.771, 17.387], [3.28, 7.006, 21.164], [7.824, 3.474, 23.307], [9.478, 8.875, 20.786], [2.57, 3.476, 23.295], [2.963, 8.967, 19.041], [-0.142, 2.72, 19.494], [9.234, 8.721, 22.827], [7.666, 1.695, 19.164], [1.893, 7.183, 18.254], [6.741, 10.362, 19.332], [3.981, 8.723, 22.817], [10.466, 5.828, 14.64], [1.355, 8.925, 11.607], [0.022, 2.131, 16.675], [9.313, 8.998, 17.022], [9.082, 8.61, 14.737], [5.346, 0.604, 12.332], [0.275, 10.688, 17.828], [5.688, 8.327, 19.48], [7.875, 3.285, 21.199], [8.141, 4.935, 19.067], [7.746, 8.592, 10.114], [9.328, 4.102, 16.816], [6.83, 6.821, 13.912], [6.939, 2.576, 15.442], [4.562, 9.203, 17.387], [1.917, 9.421, 14.713]]}, "run_times": ["melt and quench of 2 cells with the learned potential PET-MAD, 64 runs (160 atoms): 2,176 to 5,678 s each on 4 vCPUs (AMD EPYC, Intel Xeon).", "r²SCAN relaxation in VASP, 126 runs (160 atoms): 1,190 to 7,216 s each on 16 vCPUs (AMD EPYC, Intel Xeon).", "HSE06 single point in VASP, 4 runs (160 atoms): 1,273 to 1,780 s each on 16 vCPUs (AMD EPYC, Intel Xeon)."]}